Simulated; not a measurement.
{"material": "amorphous La₀.₆Y₀.₄O₁.₅ on 4H-SiC", "family": "amorphous insulators on GaN and silicon carbide", "design": {"channel": "4H-SiC", "host": "La", "guest": "Y", "share": 0.4, "nitrogen": 0}, "what": "one periodic stack of partly crystallised La₀.₆Y₀.₄O₁.₅ and 4H-SiC(0001), with two interfaces", "formula": "La20Y14C120H24O63Si120", "method": "Quenched from the melt with the learned potential PET-MAD, and partly relaxed in r²SCAN with the channel's inner planes held. The barriers use this stack's line-up, HSE06 edges for the channel, and dielectric-dependent PBE0 edges for the vibrating glass. The channel is two mirrored halves, whose backs are capped with hydrogen and face each other across a gap.", "check_against_measurements": {"summary": "Barriers for holes were compared with 18 photoemission values from three groups, mostly of simple oxides on GaN. A change of insulator within one group's values was 0.63 eV off, against 1.03 eV for predicting no change, but among the metal oxides alone it was hardly better than predicting no change. Barriers for electrons failed the same check (1.6 eV off, no better than no change), and oxynitrides, the interface's own dipole and the other properties are unchecked.", "properties": {"barrier for holes": {"bar": "missed, with an error in a change of 0.63 eV, where 0.5 was allowed and predicting no change gives 1.03", "least_change_taken_as_resolved": "0.65 eV"}}, "failed": {"barrier for electrons": "an error in a change of 1.63 eV, against a bar of 0.50 and 1.60 for predicting no change"}}, "known_limit": "Against 12 measured cases on GaN and SiC, ten of this method's conduction edges were within about 0.8 eV, as often high as low. MgO's was about 3 eV too low, and that of an oxide of Al and Ti 1.5 eV too high. So a change in the barrier for electrons between insulators was no better than predicting none.", "caveats": ["By our own rule, a cell is partly crystallised if its cations' strongest Bragg peak is over half a perfect crystal's. Glassy ones have 0.15 to 0.4 of it, and some lie between.", "The hybrid's gaps of these glasses can miss those of real films by about 2 eV either way. Silica's is 9.9 eV against a measured 8.9 (Afanas'ev and Stesmans, 2000), and MgO's barriers on GaN are 2.3 eV for holes and 0.1 for electrons, against a measured 1.2 and 2.8 (Supardan and colleagues, 2019)."], "caution": "Some of these results are doubtful; see the notes after them.", "quench_ps": 13.8, "partly_crystallised": true, "strongest_bragg_peak_of_the_cations": 0.744, "barriers_ev": {"electrons": -0.343, "holes": 2.503}, "r2scan_gap_at_one_k_point_ev": 2.009, "largest_force_left_ev_angstrom": 0.12, "structure_from_learned_potential": {"lattice_angstrom": [[9.228, 5.328, 0.0], [-9.228, 5.328, 0.0], [0.0, 0.0, 45.703]], "sites_fractional": [["Si", 0.9963, 0.4935, 0.6001], ["Si", 0.1661, 0.8303, 0.6022], ["Si", 0.9986, 0.9963, 0.5993], ["Si", 0.1692, 0.3345, 0.5986], ["Si", 0.3338, 0.6665, 0.6007], ["Si", 0.3326, 0.1701, 0.5997], ["Si", 0.4988, 0.4989, 0.5998], ["Si", 0.6685, 0.834, 0.5996], ["Si", 0.5012, 0.0029, 0.601], ["Si", 0.6658, 0.3332, 0.5989], ["Si", 0.8315, 0.6644, 0.6025], ["Si", 0.8381, 0.1651, 0.5981], ["C", 0.1653, 0.6642, 0.5874], ["C", 0.3322, 0.9995, 0.5874], ["C", 0.1648, 0.1651, 0.5856], ["C", 0.3348, 0.5019, 0.5857], ["C", 0.5, 0.8346, 0.5869], ["C", 0.4997, 0.3335, 0.5854], ["C", 0.6674, 0.6657, 0.5868], ["C", 0.8339, 0.9974, 0.5849], ["C", 0.6684, 0.1664, 0.5863], ["C", 0.8331, 0.5005, 0.5865], ["C", 0.9995, 0.829, 0.5873], ["C", 0.0018, 0.333, 0.585], ["Si", 0.1663, 0.6664, 0.5453], ["Si", 0.3328, 0.9995, 0.5453], ["Si", 0.1662, 0.1662, 0.5445], ["Si", 0.3337, 0.5007, 0.5445], ["Si", 0.4998, 0.8336, 0.5451], ["Si", 0.4998, 0.3334, 0.5444], ["Si", 0.6671, 0.6664, 0.5451], ["Si", 0.8334, 0.9994, 0.5441], ["Si", 0.6665, 0.1663, 0.5447], ["Si", 0.8334, 0.5007, 0.5449], ["Si", 0.9998, 0.832, 0.5453], ["Si", 0.0004, 0.3336, 0.5442], ["C", 0.1667, 0.5, 0.5309], ["C", 0.3333, 0.8333, 0.5309], ["C", 0.1667, 1.0, 0.5309], ["C", 0.3333, 0.3333, 0.5309], ["C", 0.5, 0.6667, 0.5309], ["C", 0.5, 0.1667, 0.5309], ["C", 0.6667, 0.5, 0.5309], ["C", 0.8333, 0.8333, 0.5309], ["C", 0.6667, 1.0, 0.5309], ["C", 0.8333, 0.3333, 0.5309], ["C", 0.0, 0.6667, 0.5309], ["C", 0.0, 0.1667, 0.5309], ["Si", 0.1667, 0.5, 0.4894], ["Si", 0.3333, 0.8333, 0.4894], ["Si", 0.1667, 1.0, 0.4894], ["Si", 0.3333, 0.3333, 0.4894], ["Si", 0.5, 0.6667, 0.4894], ["Si", 0.5, 0.1667, 0.4894], ["Si", 0.6667, 0.5, 0.4894], ["Si", 0.8333, 0.8333, 0.4894], ["Si", 0.6667, 1.0, 0.4894], ["Si", 0.8333, 0.3333, 0.4894], ["Si", 0.0, 0.6667, 0.4894], ["Si", 0.0, 0.1667, 0.4894], ["C", 0.1667, 0.6667, 0.4756], ["C", 0.3333, 0.0, 0.4756], ["C", 0.1667, 0.1667, 0.4756], ["C", 0.3333, 0.5, 0.4756], ["C", 0.5, 0.8333, 0.4756], ["C", 0.5, 0.3333, 0.4756], ["C", 0.6667, 0.6667, 0.4756], ["C", 0.8333, 0.0, 0.4756], ["C", 0.6667, 0.1667, 0.4756], ["C", 0.8333, 0.5, 0.4756], ["C", 0.0, 0.8333, 0.4756], ["C", 0.0, 0.3333, 0.4756], ["Si", 0.1667, 0.6667, 0.4343], ["Si", 0.3333, 0.0, 0.4343], ["Si", 0.1667, 0.1667, 0.4343], ["Si", 0.3333, 0.5, 0.4343], ["Si", 0.5, 0.8333, 0.4343], ["Si", 0.5, 0.3333, 0.4343], ["Si", 0.6667, 0.6667, 0.4343], ["Si", 0.8333, 0.0, 0.4343], ["Si", 0.6667, 0.1667, 0.4343], ["Si", 0.8333, 0.5, 0.4343], ["Si", 0.0, 0.8333, 0.4343], ["Si", 0.0, 0.3333, 0.4343], ["C", 1.0, 0.5, 0.4207], ["C", 0.1667, 0.8333, 0.4207], ["C", 0.0, 0.0, 0.4207], ["C", 0.1667, 0.3333, 0.4207], ["C", 0.3333, 0.6667, 0.4207], ["C", 0.3333, 0.1667, 0.4207], ["C", 0.5, 0.5, 0.4207], ["C", 0.6667, 0.8333, 0.4207], ["C", 0.5, 1.0, 0.4207], ["C", 0.6667, 0.3333, 0.4207], ["C", 0.8333, 0.6667, 0.4207], ["C", 0.8333, 0.1667, 0.4207], ["Si", 1.0, 0.5, 0.3792], ["Si", 0.1667, 0.8333, 0.3792], ["Si", 0.0, 0.0, 0.3792], ["Si", 0.1667, 0.3333, 0.3792], ["Si", 0.3333, 0.6667, 0.3792], ["Si", 0.3333, 0.1667, 0.3792], ["Si", 0.5, 0.5, 0.3792], ["Si", 0.6667, 0.8333, 0.3792], ["Si", 0.5, 1.0, 0.3792], ["Si", 0.6667, 0.3333, 0.3792], ["Si", 0.8333, 0.6667, 0.3792], ["Si", 0.8333, 0.1667, 0.3792], ["C", 0.1667, 0.6667, 0.3654], ["C", 0.3333, 0.0, 0.3654], ["C", 0.1667, 0.1667, 0.3654], ["C", 0.3333, 0.5, 0.3654], ["C", 0.5, 0.8333, 0.3654], ["C", 0.5, 0.3333, 0.3654], ["C", 0.6667, 0.6667, 0.3654], ["C", 0.8333, 0.0, 0.3654], ["C", 0.6667, 0.1667, 0.3654], ["C", 0.8333, 0.5, 0.3654], ["C", 0.0, 0.8333, 0.3654], ["C", 0.0, 0.3333, 0.3654], ["H", 0.1667, 0.6667, 0.342], ["H", 0.3333, 0.0, 0.342], ["H", 0.1667, 0.1667, 0.342], ["H", 0.3333, 0.5, 0.342], ["H", 0.5, 0.8333, 0.342], ["H", 0.5, 0.3333, 0.342], ["H", 0.6667, 0.6667, 0.342], ["H", 0.8333, 0.0, 0.342], ["H", 0.6667, 0.1667, 0.342], ["H", 0.8333, 0.5, 0.342], ["H", 0.0, 0.8333, 0.342], ["H", 0.0, 0.3333, 0.342], ["Si", 0.9949, 0.4985, 0.9999], ["Si", 0.1642, 0.8377, 0.9996], ["Si", 0.9947, 0.9976, 0.9992], ["Si", 0.1652, 0.3356, 0.9999], ["Si", 0.3301, 0.6728, 0.9988], ["Si", 0.3328, 0.1736, 0.9992], ["Si", 0.4971, 0.5061, 0.9995], ["Si", 0.6632, 0.8365, 0.9998], ["Si", 0.496, 0.0052, 0.9995], ["Si", 0.6658, 0.3363, 0.0001], ["Si", 0.8339, 0.6685, 0.9996], ["Si", 0.8327, 0.1673, 0.9995], ["C", 0.1628, 0.6687, 0.0128], ["C", 0.3305, 0.0047, 0.0134], ["C", 0.1633, 0.1672, 0.0129], ["C", 0.3308, 0.5048, 0.0132], ["C", 0.4967, 0.8372, 0.0132], ["C", 0.4991, 0.3385, 0.0132], ["C", 0.666, 0.6698, 0.013], ["C", 0.831, 0.0009, 0.0136], ["C", 0.6657, 0.1687, 0.0132], ["C", 0.8313, 0.5013, 0.014], ["C", 0.9983, 0.8349, 0.0138], ["C", 0.9983, 0.334, 0.0136], ["Si", 0.1661, 0.667, 0.0546], ["Si", 0.3328, 0.0009, 0.0548], ["Si", 0.166, 0.1664, 0.0547], ["Si", 0.3329, 0.5011, 0.0548], ["Si", 0.4993, 0.8339, 0.0547], ["Si", 0.4998, 0.3343, 0.0548], ["Si", 0.6666, 0.6671, 0.0547], ["Si", 0.833, 0.0001, 0.0549], ["Si", 0.6666, 0.1668, 0.0548], ["Si", 0.833, 0.5003, 0.0551], ["Si", 0.9998, 0.8337, 0.055], ["Si", 0.9997, 0.3333, 0.055], ["C", 0.1667, 0.5, 0.0687], ["C", 0.3333, 0.8333, 0.0687], ["C", 0.1667, 1.0, 0.0687], ["C", 0.3333, 0.3333, 0.0687], ["C", 0.5, 0.6667, 0.0687], ["C", 0.5, 0.1667, 0.0687], ["C", 0.6667, 0.5, 0.0687], ["C", 0.8333, 0.8333, 0.0687], ["C", 0.6667, 1.0, 0.0687], ["C", 0.8333, 0.3333, 0.0687], ["C", 0.0, 0.6667, 0.0687], ["C", 0.0, 0.1667, 0.0687], ["Si", 0.1667, 0.5, 0.1102], ["Si", 0.3333, 0.8333, 0.1102], ["Si", 0.1667, 1.0, 0.1102], ["Si", 0.3333, 0.3333, 0.1102], ["Si", 0.5, 0.6667, 0.1102], ["Si", 0.5, 0.1667, 0.1102], ["Si", 0.6667, 0.5, 0.1102], ["Si", 0.8333, 0.8333, 0.1102], ["Si", 0.6667, 1.0, 0.1102], ["Si", 0.8333, 0.3333, 0.1102], ["Si", 0.0, 0.6667, 0.1102], ["Si", 0.0, 0.1667, 0.1102], ["C", 0.1667, 0.6667, 0.124], ["C", 0.3333, 0.0, 0.124], ["C", 0.1667, 0.1667, 0.124], ["C", 0.3333, 0.5, 0.124], ["C", 0.5, 0.8333, 0.124], ["C", 0.5, 0.3333, 0.124], ["C", 0.6667, 0.6667, 0.124], ["C", 0.8333, 0.0, 0.124], ["C", 0.6667, 0.1667, 0.124], ["C", 0.8333, 0.5, 0.124], ["C", 0.0, 0.8333, 0.124], ["C", 0.0, 0.3333, 0.124], ["Si", 0.1667, 0.6667, 0.1653], ["Si", 0.3333, 0.0, 0.1653], ["Si", 0.1667, 0.1667, 0.1653], ["Si", 0.3333, 0.5, 0.1653], ["Si", 0.5, 0.8333, 0.1653], ["Si", 0.5, 0.3333, 0.1653], ["Si", 0.6667, 0.6667, 0.1653], ["Si", 0.8333, 0.0, 0.1653], ["Si", 0.6667, 0.1667, 0.1653], ["Si", 0.8333, 0.5, 0.1653], ["Si", 0.0, 0.8333, 0.1653], ["Si", 0.0, 0.3333, 0.1653], ["C", 1.0, 0.5, 0.1789], ["C", 0.1667, 0.8333, 0.1789], ["C", 0.0, 0.0, 0.1789], ["C", 0.1667, 0.3333, 0.1789], ["C", 0.3333, 0.6667, 0.1789], ["C", 0.3333, 0.1667, 0.1789], ["C", 0.5, 0.5, 0.1789], ["C", 0.6667, 0.8333, 0.1789], ["C", 0.5, 1.0, 0.1789], ["C", 0.6667, 0.3333, 0.1789], ["C", 0.8333, 0.6667, 0.1789], ["C", 0.8333, 0.1667, 0.1789], ["Si", 1.0, 0.5, 0.2204], ["Si", 0.1667, 0.8333, 0.2204], ["Si", 0.0, 0.0, 0.2204], ["Si", 0.1667, 0.3333, 0.2204], ["Si", 0.3333, 0.6667, 0.2204], ["Si", 0.3333, 0.1667, 0.2204], ["Si", 0.5, 0.5, 0.2204], ["Si", 0.6667, 0.8333, 0.2204], ["Si", 0.5, 1.0, 0.2204], ["Si", 0.6667, 0.3333, 0.2204], ["Si", 0.8333, 0.6667, 0.2204], ["Si", 0.8333, 0.1667, 0.2204], ["C", 0.1667, 0.6667, 0.2342], ["C", 0.3333, 0.0, 0.2342], ["C", 0.1667, 0.1667, 0.2342], ["C", 0.3333, 0.5, 0.2342], ["C", 0.5, 0.8333, 0.2342], ["C", 0.5, 0.3333, 0.2342], ["C", 0.6667, 0.6667, 0.2342], ["C", 0.8333, 0.0, 0.2342], ["C", 0.6667, 0.1667, 0.2342], ["C", 0.8333, 0.5, 0.2342], ["C", 0.0, 0.8333, 0.2342], ["C", 0.0, 0.3333, 0.2342], ["H", 0.1667, 0.6667, 0.2576], ["H", 0.3333, 0.0, 0.2576], ["H", 0.1667, 0.1667, 0.2576], ["H", 0.3333, 0.5, 0.2576], ["H", 0.5, 0.8333, 0.2576], ["H", 0.5, 0.3333, 0.2576], ["H", 0.6667, 0.6667, 0.2576], ["H", 0.8333, 0.0, 0.2576], ["H", 0.6667, 0.1667, 0.2576], ["H", 0.8333, 0.5, 0.2576], ["H", 0.0, 0.8333, 0.2576], ["H", 0.0, 0.3333, 0.2576], ["Y", 0.3328, 0.4998, 0.6676], ["Y", 0.0268, 0.1702, 0.6636], ["O", 0.5896, 0.6788, 0.6842], ["O", 0.2947, 0.9587, 0.7246], ["O", 0.6775, 0.8414, 0.6353], ["Y", 0.0509, 0.8989, 0.733], ["O", 0.3287, 0.0785, 0.8491], ["O", 0.0736, 0.4333, 0.9113], ["O", 0.7935, 0.0343, 0.6882], ["Y", 0.2992, 0.0193, 0.9319], ["La", 0.5291, 0.8942, 0.9274], ["Y", 0.5628, 0.8942, 0.7984], ["O", 0.2892, 0.8322, 0.9068], ["O", 0.5606, 0.8152, 0.7464], ["O", 0.272, 0.6099, 0.8529], ["Y", 0.5799, 0.6262, 0.7314], ["O", 0.3213, 0.7817, 0.7914], ["La", 0.6215, 0.457, 0.6721], ["O", 0.5592, 0.9558, 0.8481], ["O", 0.0342, 0.6492, 0.869], ["O", 0.7803, 0.0224, 0.9072], ["O", 0.3364, 0.6677, 0.637], ["O", 0.8437, 0.6719, 0.964], ["La", 0.5299, 0.3808, 0.9296], ["O", 0.5927, 0.4293, 0.8445], ["La", 0.0275, 0.1562, 0.929], ["O", 0.5112, 0.677, 0.9109], ["O", 0.3344, 0.5136, 0.7609], ["O", 0.6453, 0.4664, 0.7546], ["O", 0.9519, 0.2874, 0.7509], ["O", 0.6676, 0.3374, 0.9641], ["La", 0.2646, 0.8265, 0.8561], ["O", 0.9818, 0.9867, 0.9632], ["La", 0.5763, 0.1919, 0.8567], ["O", 0.8524, 0.4596, 0.6968], ["La", 0.018, 0.1987, 0.8013], ["O", 0.5093, 0.6609, 0.8124], ["O", 0.7972, 0.0047, 0.8098], ["O", 0.1173, 0.3711, 0.6899], ["Y", 0.7842, 0.9772, 0.8593], ["O", 0.8261, 0.7676, 0.7181], ["La", 0.8828, 0.4654, 0.7474], ["O", 0.8391, 0.168, 0.9635], ["O", 0.5054, 0.0116, 0.6373], ["Y", 0.3151, 0.7729, 0.7415], ["O", 0.5282, 0.1691, 0.9078], ["La", 0.0514, 0.6569, 0.9289], ["O", 0.6579, 0.8389, 0.964], ["Y", 0.224, 0.1968, 0.8651], ["O", 0.332, 0.1841, 0.6352], ["O", 0.1638, 0.8438, 0.9634], ["O", 0.2731, 0.3546, 0.8258], ["O", 0.4921, 0.4925, 0.6355], ["La", 0.7899, 0.0373, 0.7404], ["La", 0.7719, 0.776, 0.9292], ["La", 0.4883, 0.1856, 0.7423], ["O", 0.0092, 0.0549, 0.7559], ["O", 0.8075, 0.3525, 0.8727], ["O", 0.1681, 0.3366, 0.9639], ["O", 0.4858, 0.0114, 0.9637], ["Y", 0.0376, 0.4282, 0.8625], ["La", 0.5303, 0.8573, 0.6702], ["O", 0.005, 0.1782, 0.8574], ["O", 0.6083, 0.0856, 0.7673], ["O", 0.8557, 0.1656, 0.6335], ["O", 0.8239, 0.6626, 0.6392], ["La", 0.3038, 0.0362, 0.6702], ["O", 0.0728, 0.6806, 0.7376], ["La", 0.0866, 0.6173, 0.6738], ["La", 0.7991, 0.2956, 0.9288], ["O", 0.0297, 0.4153, 0.813], ["La", 0.1947, 0.306, 0.7344], ["O", 0.178, 0.3396, 0.6343], ["O", 0.3266, 0.6818, 0.9625], ["O", 0.9822, 0.4743, 0.6359], ["O", 0.3308, 0.2339, 0.766], ["La", 0.4803, 0.4233, 0.7967], ["La", 0.4808, 0.5904, 0.8626], ["O", 0.771, 0.55, 0.9114], ["O", 0.7562, 0.761, 0.8696], ["Y", 0.2979, 0.5121, 0.933], ["Y", 0.2642, 0.5625, 0.8042], ["O", 0.3396, 0.1879, 0.9631], ["O", 0.4151, 0.4092, 0.7036], ["O", 0.1423, 0.0467, 0.9045], ["O", 0.5428, 0.2005, 0.6915], ["O", 0.4887, 0.5123, 0.9634], ["O", 0.0821, 0.0222, 0.692], ["Y", 0.8061, 0.5771, 0.8656], ["Y", 0.831, 0.8326, 0.6696], ["O", 0.3357, 0.3733, 0.8975], ["O", 0.9919, 0.9892, 0.6351], ["O", 0.6644, 0.3351, 0.6346], ["O", 0.3163, 0.6917, 0.6961], ["O", 0.982, 0.488, 0.9641], ["La", 0.7615, 0.2462, 0.6686], ["O", 0.1678, 0.8249, 0.6388]]}, "structure_after_r2scan": {"lattice_angstrom": [[9.228, 5.328, 0.0], [-9.228, 5.328, 0.0], [0.0, 0.0, 45.703]], "sites_fractional": [["Si", 0.9982, 0.4941, 0.6001], ["Si", 0.1671, 0.8306, 0.6019], ["Si", 0.9997, 0.9957, 0.599], ["Si", 0.1711, 0.3358, 0.5986], ["Si", 0.3351, 0.6662, 0.6008], ["Si", 0.3339, 0.1707, 0.5998], ["Si", 0.5006, 0.4992, 0.5993], ["Si", 0.6706, 0.8335, 0.5991], ["Si", 0.5024, 0.0022, 0.6006], ["Si", 0.6681, 0.332, 0.5985], ["Si", 0.833, 0.6638, 0.6016], ["Si", 0.8404, 0.1648, 0.598], ["C", 0.167, 0.6646, 0.5875], ["C", 0.3334, 0.0001, 0.5875], ["C", 0.166, 0.1656, 0.5858], ["C", 0.3364, 0.5023, 0.5856], ["C", 0.5013, 0.8339, 0.587], ["C", 0.5015, 0.3333, 0.5856], ["C", 0.6686, 0.6655, 0.5864], ["C", 0.8353, 0.9974, 0.5847], ["C", 0.6702, 0.1655, 0.5861], ["C", 0.8348, 0.4999, 0.5864], ["C", 0.0009, 0.8292, 0.587], ["C", 0.0034, 0.3336, 0.5851], ["Si", 0.1666, 0.6663, 0.5453], ["Si", 0.3329, 0.9997, 0.5453], ["Si", 0.1663, 0.1663, 0.5445], ["Si", 0.3339, 0.5008, 0.5445], ["Si", 0.5, 0.8333, 0.5451], ["Si", 0.5001, 0.3333, 0.5444], ["Si", 0.6673, 0.6663, 0.5448], ["Si", 0.8336, 0.9994, 0.5441], ["Si", 0.667, 0.1661, 0.5446], ["Si", 0.8338, 0.5006, 0.5448], ["Si", 1.0, 0.832, 0.5451], ["Si", 0.0007, 0.3336, 0.5442], ["C", 0.1667, 0.5, 0.5309], ["C", 0.3333, 0.8333, 0.5309], ["C", 0.1667, 1.0, 0.5309], ["C", 0.3333, 0.3333, 0.5309], ["C", 0.5, 0.6667, 0.5309], ["C", 0.5, 0.1667, 0.5309], ["C", 0.6667, 0.5, 0.5309], ["C", 0.8333, 0.8333, 0.5309], ["C", 0.6667, 1.0, 0.5309], ["C", 0.8333, 0.3333, 0.5309], ["C", 0.0, 0.6667, 0.5309], ["C", 0.0, 0.1667, 0.5309], ["Si", 0.1667, 0.5, 0.4894], ["Si", 0.3333, 0.8333, 0.4894], ["Si", 0.1667, 1.0, 0.4894], ["Si", 0.3333, 0.3333, 0.4894], ["Si", 0.5, 0.6667, 0.4894], ["Si", 0.5, 0.1667, 0.4894], ["Si", 0.6667, 0.5, 0.4894], ["Si", 0.8333, 0.8333, 0.4894], ["Si", 0.6667, 1.0, 0.4894], ["Si", 0.8333, 0.3333, 0.4894], ["Si", 0.0, 0.6667, 0.4894], ["Si", 0.0, 0.1667, 0.4894], ["C", 0.1667, 0.6667, 0.4756], ["C", 0.3333, 0.0, 0.4756], ["C", 0.1667, 0.1667, 0.4756], ["C", 0.3333, 0.5, 0.4756], ["C", 0.5, 0.8333, 0.4756], ["C", 0.5, 0.3333, 0.4756], ["C", 0.6667, 0.6667, 0.4756], ["C", 0.8333, 0.0, 0.4756], ["C", 0.6667, 0.1667, 0.4756], ["C", 0.8333, 0.5, 0.4756], ["C", 0.0, 0.8333, 0.4756], ["C", 0.0, 0.3333, 0.4756], ["Si", 0.1667, 0.6667, 0.4343], ["Si", 0.3333, 0.0, 0.4343], ["Si", 0.1667, 0.1667, 0.4343], ["Si", 0.3333, 0.5, 0.4343], ["Si", 0.5, 0.8333, 0.4343], ["Si", 0.5, 0.3333, 0.4343], ["Si", 0.6667, 0.6667, 0.4343], ["Si", 0.8333, 0.0, 0.4343], ["Si", 0.6667, 0.1667, 0.4343], ["Si", 0.8333, 0.5, 0.4343], ["Si", 0.0, 0.8333, 0.4343], ["Si", 0.0, 0.3333, 0.4343], ["C", 1.0, 0.5, 0.4207], ["C", 0.1667, 0.8333, 0.4207], ["C", 0.0, 0.0, 0.4207], ["C", 0.1667, 0.3333, 0.4207], ["C", 0.3333, 0.6667, 0.4207], ["C", 0.3333, 0.1667, 0.4207], ["C", 0.5, 0.5, 0.4207], ["C", 0.6667, 0.8333, 0.4207], ["C", 0.5, 1.0, 0.4207], ["C", 0.6667, 0.3333, 0.4207], ["C", 0.8333, 0.6667, 0.4207], ["C", 0.8333, 0.1667, 0.4207], ["Si", 1.0, 0.5, 0.3792], ["Si", 0.1667, 0.8333, 0.3792], ["Si", 0.0, 0.0, 0.3792], ["Si", 0.1667, 0.3333, 0.3792], ["Si", 0.3333, 0.6667, 0.3792], ["Si", 0.3333, 0.1667, 0.3792], ["Si", 0.5, 0.5, 0.3792], ["Si", 0.6667, 0.8333, 0.3792], ["Si", 0.5, 1.0, 0.3792], ["Si", 0.6667, 0.3333, 0.3792], ["Si", 0.8333, 0.6667, 0.3792], ["Si", 0.8333, 0.1667, 0.3792], ["C", 0.1667, 0.6667, 0.3654], ["C", 0.3333, 0.0, 0.3654], ["C", 0.1667, 0.1667, 0.3654], ["C", 0.3333, 0.5, 0.3654], ["C", 0.5, 0.8333, 0.3654], ["C", 0.5, 0.3333, 0.3654], ["C", 0.6667, 0.6667, 0.3654], ["C", 0.8333, 0.0, 0.3654], ["C", 0.6667, 0.1667, 0.3654], ["C", 0.8333, 0.5, 0.3654], ["C", 0.0, 0.8333, 0.3654], ["C", 0.0, 0.3333, 0.3654], ["H", 0.1667, 0.6667, 0.342], ["H", 0.3333, 0.0, 0.342], ["H", 0.1667, 0.1667, 0.342], ["H", 0.3333, 0.5, 0.342], ["H", 0.5, 0.8333, 0.342], ["H", 0.5, 0.3333, 0.342], ["H", 0.6667, 0.6667, 0.342], ["H", 0.8333, 0.0, 0.342], ["H", 0.6667, 0.1667, 0.342], ["H", 0.8333, 0.5, 0.342], ["H", 0.0, 0.8333, 0.342], ["H", 0.0, 0.3333, 0.342], ["Si", 0.9954, 0.4973, 0.0002], ["Si", 0.1644, 0.8357, 0.9997], ["Si", 0.9952, 0.9962, 0.9995], ["Si", 0.1652, 0.3336, 0.0002], ["Si", 0.3304, 0.6703, 0.999], ["Si", 0.3332, 0.1715, 0.9993], ["Si", 0.4971, 0.5033, 0.0002], ["Si", 0.6647, 0.834, 0.0001], ["Si", 0.4967, 0.0026, 0.9997], ["Si", 0.6666, 0.3343, 0.0007], ["Si", 0.8335, 0.6661, 0.0001], ["Si", 0.8329, 0.1654, 0.9997], ["C", 0.1635, 0.6674, 0.0128], ["C", 0.331, 0.0027, 0.0133], ["C", 0.164, 0.1657, 0.013], ["C", 0.3307, 0.5028, 0.0134], ["C", 0.4977, 0.835, 0.0131], ["C", 0.4995, 0.3363, 0.0134], ["C", 0.6659, 0.6675, 0.0134], ["C", 0.8315, 0.9995, 0.0137], ["C", 0.6659, 0.1666, 0.0133], ["C", 0.8318, 0.4998, 0.0143], ["C", 0.9987, 0.8333, 0.0138], ["C", 0.9986, 0.3327, 0.0136], ["Si", 0.1661, 0.6667, 0.0547], ["Si", 0.3327, 0.0005, 0.0548], ["Si", 0.166, 0.166, 0.0547], ["Si", 0.3328, 0.5007, 0.0549], ["Si", 0.4994, 0.8335, 0.0547], ["Si", 0.4999, 0.3338, 0.0549], ["Si", 0.6666, 0.6667, 0.0549], ["Si", 0.8331, 0.9999, 0.0549], ["Si", 0.6666, 0.1664, 0.0549], ["Si", 0.8331, 0.5, 0.0552], ["Si", 0.9999, 0.8334, 0.055], ["Si", 0.9996, 0.333, 0.055], ["C", 0.1667, 0.5, 0.0687], ["C", 0.3333, 0.8333, 0.0687], ["C", 0.1667, 1.0, 0.0687], ["C", 0.3333, 0.3333, 0.0687], ["C", 0.5, 0.6667, 0.0687], ["C", 0.5, 0.1667, 0.0687], ["C", 0.6667, 0.5, 0.0687], ["C", 0.8333, 0.8333, 0.0687], ["C", 0.6667, 1.0, 0.0687], ["C", 0.8333, 0.3333, 0.0687], ["C", 0.0, 0.6667, 0.0687], ["C", 0.0, 0.1667, 0.0687], ["Si", 0.1667, 0.5, 0.1102], ["Si", 0.3333, 0.8333, 0.1102], ["Si", 0.1667, 1.0, 0.1102], ["Si", 0.3333, 0.3333, 0.1102], ["Si", 0.5, 0.6667, 0.1102], ["Si", 0.5, 0.1667, 0.1102], ["Si", 0.6667, 0.5, 0.1102], ["Si", 0.8333, 0.8333, 0.1102], ["Si", 0.6667, 1.0, 0.1102], ["Si", 0.8333, 0.3333, 0.1102], ["Si", 0.0, 0.6667, 0.1102], ["Si", 0.0, 0.1667, 0.1102], ["C", 0.1667, 0.6667, 0.124], ["C", 0.3333, 0.0, 0.124], ["C", 0.1667, 0.1667, 0.124], ["C", 0.3333, 0.5, 0.124], ["C", 0.5, 0.8333, 0.124], ["C", 0.5, 0.3333, 0.124], ["C", 0.6667, 0.6667, 0.124], ["C", 0.8333, 0.0, 0.124], ["C", 0.6667, 0.1667, 0.124], ["C", 0.8333, 0.5, 0.124], ["C", 0.0, 0.8333, 0.124], ["C", 0.0, 0.3333, 0.124], ["Si", 0.1667, 0.6667, 0.1653], ["Si", 0.3333, 0.0, 0.1653], ["Si", 0.1667, 0.1667, 0.1653], ["Si", 0.3333, 0.5, 0.1653], ["Si", 0.5, 0.8333, 0.1653], ["Si", 0.5, 0.3333, 0.1653], ["Si", 0.6667, 0.6667, 0.1653], ["Si", 0.8333, 0.0, 0.1653], ["Si", 0.6667, 0.1667, 0.1653], ["Si", 0.8333, 0.5, 0.1653], ["Si", 0.0, 0.8333, 0.1653], ["Si", 0.0, 0.3333, 0.1653], ["C", 1.0, 0.5, 0.1789], ["C", 0.1667, 0.8333, 0.1789], ["C", 0.0, 0.0, 0.1789], ["C", 0.1667, 0.3333, 0.1789], ["C", 0.3333, 0.6667, 0.1789], ["C", 0.3333, 0.1667, 0.1789], ["C", 0.5, 0.5, 0.1789], ["C", 0.6667, 0.8333, 0.1789], ["C", 0.5, 1.0, 0.1789], ["C", 0.6667, 0.3333, 0.1789], ["C", 0.8333, 0.6667, 0.1789], ["C", 0.8333, 0.1667, 0.1789], ["Si", 1.0, 0.5, 0.2204], ["Si", 0.1667, 0.8333, 0.2204], ["Si", 0.0, 0.0, 0.2204], ["Si", 0.1667, 0.3333, 0.2204], ["Si", 0.3333, 0.6667, 0.2204], ["Si", 0.3333, 0.1667, 0.2204], ["Si", 0.5, 0.5, 0.2204], ["Si", 0.6667, 0.8333, 0.2204], ["Si", 0.5, 1.0, 0.2204], ["Si", 0.6667, 0.3333, 0.2204], ["Si", 0.8333, 0.6667, 0.2204], ["Si", 0.8333, 0.1667, 0.2204], ["C", 0.1667, 0.6667, 0.2342], ["C", 0.3333, 0.0, 0.2342], ["C", 0.1667, 0.1667, 0.2342], ["C", 0.3333, 0.5, 0.2342], ["C", 0.5, 0.8333, 0.2342], ["C", 0.5, 0.3333, 0.2342], ["C", 0.6667, 0.6667, 0.2342], ["C", 0.8333, 0.0, 0.2342], ["C", 0.6667, 0.1667, 0.2342], ["C", 0.8333, 0.5, 0.2342], ["C", 0.0, 0.8333, 0.2342], ["C", 0.0, 0.3333, 0.2342], ["H", 0.1667, 0.6667, 0.2576], ["H", 0.3333, 0.0, 0.2576], ["H", 0.1667, 0.1667, 0.2576], ["H", 0.3333, 0.5, 0.2576], ["H", 0.5, 0.8333, 0.2576], ["H", 0.5, 0.3333, 0.2576], ["H", 0.6667, 0.6667, 0.2576], ["H", 0.8333, 0.0, 0.2576], ["H", 0.6667, 0.1667, 0.2576], ["H", 0.8333, 0.5, 0.2576], ["H", 0.0, 0.8333, 0.2576], ["H", 0.0, 0.3333, 0.2576], ["Y", 0.341, 0.5021, 0.6681], ["Y", 0.0403, 0.1702, 0.6628], ["O", 0.6019, 0.6803, 0.6844], ["O", 0.306, 0.9668, 0.7221], ["O", 0.6819, 0.8391, 0.6349], ["Y", 0.0695, 0.9033, 0.7327], ["O", 0.3348, 0.0651, 0.8498], ["O", 0.0807, 0.427, 0.912], ["O", 0.8022, 0.0323, 0.6882], ["Y", 0.3078, 0.0172, 0.9325], ["La", 0.5407, 0.8918, 0.9286], ["Y", 0.5734, 0.8689, 0.7986], ["O", 0.3028, 0.8303, 0.9071], ["O", 0.5935, 0.7892, 0.7522], ["O", 0.2823, 0.5961, 0.8542], ["Y", 0.6084, 0.6198, 0.7307], ["O", 0.3335, 0.7724, 0.7933], ["La", 0.6277, 0.4553, 0.6696], ["O", 0.5675, 0.9414, 0.8496], ["O", 0.0459, 0.6404, 0.8691], ["O", 0.7888, 0.0098, 0.9072], ["O", 0.3375, 0.667, 0.6374], ["O", 0.8399, 0.6657, 0.9645], ["La", 0.539, 0.3824, 0.9311], ["O", 0.5985, 0.4154, 0.8455], ["La", 0.0359, 0.1536, 0.9293], ["O", 0.5224, 0.6693, 0.9116], ["O", 0.3321, 0.482, 0.7649], ["O", 0.6646, 0.457, 0.7555], ["O", 0.9408, 0.2743, 0.7522], ["O", 0.6696, 0.3342, 0.9647], ["La", 0.2797, 0.8179, 0.8559], ["O", 0.9838, 0.9849, 0.9635], ["La", 0.5826, 0.1804, 0.8586], ["O", 0.8739, 0.4693, 0.6968], ["La", 0.0255, 0.1945, 0.8016], ["O", 0.5167, 0.6466, 0.8138], ["O", 0.8049, 0.003, 0.8099], ["O", 0.1282, 0.3689, 0.6907], ["Y", 0.7926, 0.9666, 0.8598], ["O", 0.8457, 0.764, 0.7168], ["La", 0.9055, 0.4743, 0.7472], ["O", 0.8384, 0.1646, 0.9635], ["O", 0.5048, 0.0084, 0.6369], ["Y", 0.3413, 0.7994, 0.7432], ["O", 0.5363, 0.168, 0.9087], ["La", 0.0665, 0.6557, 0.9288], ["O", 0.6629, 0.8332, 0.9642], ["Y", 0.2314, 0.1849, 0.8657], ["O", 0.3327, 0.1864, 0.6355], ["O", 0.1654, 0.8412, 0.9633], ["O", 0.2789, 0.3401, 0.8264], ["O", 0.4952, 0.4947, 0.6352], ["La", 0.7969, 0.0236, 0.74], ["La", 0.7842, 0.7742, 0.9294], ["La", 0.5085, 0.1878, 0.7402], ["O", 0.02, 0.051, 0.7565], ["O", 0.8174, 0.3423, 0.8727], ["O", 0.1697, 0.3339, 0.9642], ["O", 0.487, 0.0061, 0.9638], ["Y", 0.0483, 0.4195, 0.8635], ["La", 0.5409, 0.861, 0.6691], ["O", 0.013, 0.1676, 0.858], ["O", 0.571, 0.024, 0.7596], ["O", 0.8619, 0.1641, 0.6334], ["O", 0.8257, 0.6602, 0.6384], ["La", 0.3185, 0.0378, 0.669], ["O", 0.0976, 0.6983, 0.7419], ["La", 0.1015, 0.6262, 0.6727], ["La", 0.8065, 0.2983, 0.9295], ["O", 0.0385, 0.4101, 0.8139], ["La", 0.2055, 0.2959, 0.7338], ["O", 0.1829, 0.3448, 0.6343], ["O", 0.327, 0.6768, 0.9625], ["O", 0.9871, 0.4769, 0.6361], ["O", 0.3444, 0.2202, 0.7648], ["La", 0.4825, 0.4086, 0.7965], ["La", 0.4917, 0.578, 0.8638], ["O", 0.7858, 0.5414, 0.9114], ["O", 0.766, 0.7498, 0.8691], ["Y", 0.306, 0.5086, 0.9338], ["Y", 0.2716, 0.5525, 0.8053], ["O", 0.3418, 0.1849, 0.9631], ["O", 0.4265, 0.4064, 0.7034], ["O", 0.145, 0.0368, 0.905], ["O", 0.5606, 0.2007, 0.6903], ["O", 0.4875, 0.5068, 0.9641], ["O", 0.0996, 0.0326, 0.6924], ["Y", 0.8168, 0.5653, 0.8657], ["Y", 0.838, 0.8306, 0.6687], ["O", 0.3377, 0.3617, 0.8985], ["O", 0.9938, 0.9867, 0.6349], ["O", 0.6693, 0.3304, 0.6343], ["O", 0.3322, 0.7044, 0.6978], ["O", 0.9841, 0.4877, 0.9642], ["La", 0.7827, 0.2552, 0.6684], ["O", 0.1687, 0.8255, 0.6386]]}, "definitions": "The barrier for holes is the channel's valence edge less the insulator's, and that for electrons is the insulator's conduction edge less the channel's. By our own rule, the glass's valence edge passes over one filled level for every 20 anions, which in oxides usually puts it 0.2 to 0.7 eV under the highest, and with nitrogen can put it further. Its conduction edge passes over up to as many empty levels that are spread over fewer than ten atoms.", "notes_on_the_results": {"caveats": ["Half or more of this design's stacks partly crystallised, so its mean barriers aren't those of a wholly amorphous insulator."]}, "run_times": ["r²SCAN and HSE06 on the channel's crystal (8 atoms): 8 s on 16 vCPUs (Intel Xeon).", "melt, quench and vibrations of the glass with PET-MAD, 6 runs (95 atoms): 1,026 to 1,241 s each on 4 vCPUs (AMD EPYC, Intel Xeon).", "r²SCAN relaxation of the glass in the DFT code, 6 runs (95 atoms): 117 to 526 s each on 16 vCPUs (AMD EPYC).", "levels of the glass in the DFT code, once with HSE06 and twice with dielectric-dependent PBE0, 6 runs (95 atoms): 269 to 451 s each on 16 vCPUs (AMD EPYC).", "melt and quench of the insulator on the channel with PET-MAD, 10 runs (265 atoms): 1,168 to 1,535 s each on 16 vCPUs (AMD EPYC).", "r²SCAN relaxation of the stack in the DFT code, 10 runs (361 atoms): 256 to 738 s each on 16 vCPUs (AMD EPYC, Intel Xeon)."]}